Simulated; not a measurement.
{"formula": "Ru", "space_group": "P6_3/mmc", "property": "dilute substitutional solute", "of": {"solute": "Se"}, "method": {"name": "r²SCAN supercell, relaxed in a fixed cell and corrected for its strain", "program": "dft", "known_error": "In pure non-magnetic metals, plain r²SCAN missed 22 measured heats of solution by 0.13 eV on average and up to 0.5, 32 changes of volume by 0.6 Å³ and up to 3.8, with transition metals' the worst, and 18 bindings with a vacancy by 0.07 eV and up to 0.2, and all three heats at saturation were 0.3 to 0.7 eV too high."}, "notes": ["One atom of Se took the place of one of Ru in a supercell of 48 atoms that repeats every 9.4 Å, and the atoms were relaxed in the fixed cell.", "No site between the atoms was calculated. Each relaxation kept its starting symmetry, so a lower form with less would have been missed. Zero-point motion and the entropy of vibrations are left out."], "values": {"replaces": "Ru", "heat_of_solution_from_its_element_eV": 1.98, "heat_of_solution_at_saturation_eV": 2.77, "change_of_volume_Å3_per_solute_atom": 2.6, "strongest_binding_with_a_neighbouring_vacancy_eV": 0.9}, "structure": {"cell": {"a": 2.704, "c": 4.261}, "sites": [["Ru", "2c", "1/3", "2/3", 0.25]], "relaxed_in": "r²SCAN", "starting_structure": "a measured one from the Crystallography Open Database"}, "ground_state": {"method": "r²SCAN", "program": "dft", "energy_above_hull_meV_per_atom": 0, "magnetic_order": "none"}, "notes_on_the_results": {"notes": ["Its heat of solution is 1.98 eV, counted from trigonal Se (space group P3_121). At saturation the heat is 2.77 eV, with a chemical potential, counted from the element at 0 K, of −0.79 eV for Se, in equilibrium with solid RuSe₂ from the Materials Project. The higher that is, the less dissolves.", "Relaxing moves the nearest atoms: 12 Ru by 0.04 Å outwards on average. By the cell's stress and the host's bulk modulus, each atom of Se would swell the crystal by 2.6 Å³, or 19% of a mean atom's volume. No moment was put on the solute.", "Its binding energy with a vacancy of Ru at 2.64 Å is 0.90 eV, so they attract. There the Se moves 0.46 Å towards the empty site, which is 17% of the way. With other neighbours it is 0.84 eV for Ru at 2.70 Å. Each is counted from the solute and the vacancy in cells of their own, with every cell corrected for its strain."]}, "run_times": {"this_property": ["Choice of a supercell: 3 s on 16 vCPUs (AMD EPYC).", "r²SCAN single point, 3 runs (2 atoms, 5,184 k-points): 7 to 11 s each on 4 vCPUs (AMD EPYC), summing to 25 s.", "r²SCAN single point, 8 runs: from 53 s (47 atoms, 3×3×3 k-mesh, spin-polarised) to 5.2 min (47 atoms, 6×6×6 k-mesh) on 16 vCPUs (AMD EPYC), summing to 18 min.", "r²SCAN relaxation in a fixed cell, 8 runs (3×3×3 k-mesh): from 23 s (48 atoms, 4 steps) to 91 s (47 atoms, 6 steps) on 16 vCPUs (AMD EPYC), summing to 6.9 min.", "Together these used 6.7 vCPU-hours.", "Its runs, timed or not, include those on the perfect crystal, but not any shared ones behind its elements' energies and its competing phases."]}}